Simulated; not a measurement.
{"material": "amorphous SiO₂/largely crystalline HfO₂ with an oxide layer of W, at 10.9×10¹⁴ cations/cm²", "family": "thinner and thicker dipole layers between amorphous silica and largely crystalline hafnia", "design": {"dopant": "W", "codopant": null, "share": 50, "cations": 12}, "added_cations_1e14_per_cm2": {"W": 10.88}, "method": "Learned potentials made this structure. NEP89 quenched the two films, and PET-MAD relaxed them, and then, with every mass set to 25 u, melted the middle of the stack at 5000 K, held it at 3200 K for 4.5 ps, cooled it to 1400 K in 9 ps and then to 100 K, and relaxed it. r²SCAN at 500 eV (PAW, Γ point, dipole correction) then relaxed it for up to 12 steps, towards 0.12 eV/Å. Atoms tagged 0 stayed where the potentials put them, and those tagged 2 moved as one body. The undoped stacks' and crystalline oxides' values were calculated beforehand in the DFT code, with the same PAW files. A threshold shift is the vacuum step of a blank, which is the same stack with a layer of HfO₂, less this stack's. Each film's order is measured by the strongest Bragg peak of its outermost 12 cations, which is 1 in a perfect crystal. With only that many atoms, even a glass has a sizeable peak by chance. They are mostly atoms that are held during the melt, so either film can be less ordered nearer the layer. A cell counts only if a chain of bonds to oxygen joins the silica to the hafnia. By our own rule, a bond is within 1.25 times the sum of two covalent radii, or 3.1 Å for Ag, Cd, Hg, Tl, Pb, Bi and Po. This test wasn't applied to the blank's cells, or to those of the check against measurements. The blank's layer has as many cations as this one. What HSE06 adds to the blank is taken from a blank with eight.", "check_against_measurements": "At this dose the method failed its check. With La, Al and Y, mean shifts from the blank were 0.37 V off, where predicting no shift gives 0.29, though the three came out in the measured order. From the stack with no layer, which wasn't the check's zero, they were 0.20 V off. The measured values were interpolated or scaled from other doses, and the other elements and quantities are unchecked at this one. No measured shift was compared for W.", "limits": "There is no silicon channel, gate metal or fixed charge, and the layer was put at the interface by hand. The potentials have no explicit long-range electrostatics. PET-MAD's energies favour large dipoles more than r²SCAN's do, so it probably exaggerates differences between layers. The slab's free faces can set its gap. The melt's height is fixed by an assumed volume for each oxide, which the added thickness mostly repeats.", "zero_of_the_shifts": "The blank only adds HfO₂ to HfO₂, which should shift nothing, yet its vacuum step lies 0.41 ± 0.05 V from that of the stack with no layer, for an unknown cause. So the zero of these shifts is unsure by about that much, and those from the blank were mostly more negative than the measured ones. This layer's mean shift is negative from the blank and positive from the stack with no layer, so the calculation doesn't show which way it moves a threshold.", "threshold_shift_of_all_cells_V": {"mean": -0.392, "standard_error": 0.086, "cells": 108, "mean_from_the_stack_with_no_layer": 0.01}, "r2SCAN": {"vacuum_step_hafnia_less_silica_eV": 0.29, "slab_gap_eV": 1.354, "highest_filled_state_shares": {"O": 0.96, "Si": 0.0, "Hf": 0.04, "W": 0.0}, "lowest_empty_state_shares": {"O": 0.39, "Si": 0.02, "Hf": 0.0, "W": 0.58}, "threshold_shift_V": -2.038, "largest_force_left_eV_per_angstrom": 0.093, "dopants": {"W": {"effective_coordination_number": 4.41, "oxygen_bond_angstrom": 1.827, "share_of_its_oxygens_on_Si": 0.25, "share_of_its_oxygens_on_Hf": 0.49}}, "strongest_Bragg_peak_of_the_outermost": {"Hf": 1.0, "Si": 0.49}, "fewest_bonds_to_cut_to_part_the_films": 7, "Si_O_Si_bridges": 41, "oxygens_on_one_Si": 14, "O_O_bonds": 0}, "structure_from_the_learned_potentials": {"cell_angstrom": [10.5, 10.5, 33.0], "elements": "O Si O O O Si Si Si Si O O Si O O O O Si O O O O O O Si O Si O O O O O Si O O O O Si O O Si O O Si O Si Si O O O Si Si Si Si O Si Si O Si O O O Si Si O O O O O O O O O O Hf O O O Hf Hf Hf O O O Hf O O O O Hf Hf Hf Hf O Hf Hf O O O O O Hf Hf O O O Hf Hf Hf O O O O O O O Hf O O O O O O O Hf O O Hf Hf Hf O O Hf O O O O Hf O O O O O O Hf W O O O O O O W O O W O W O O O W O W O O W O O O O O O W O O W O O O O O O W O O O O O W W O O", "tags": "100111011111110000011000110101110111101010111000010100011101000001110001222211122121211111112122112221212221222211121112211212122111221122112212111111111111111111111111111111111111111111111111", "positions_angstrom": [[2.826, 8.765, 15.106], [4.524, 10.298, 5.909], [1.972, 4.996, 6.454], [3.082, 10.341, 9.844], [1.84, 5.291, 10.563], [3.125, 2.693, 12.196], [3.104, 3.962, 7.025], [7.999, 3.234, 16.047], [5.744, 9.542, 11.253], [0.688, 8.484, 10.412], [10.079, 9.176, 12.765], [0.8, 8.4, 12.022], [2.298, 1.376, 11.742], [7.313, 2.264, 9.741], [4.598, 0.019, 7.547], [3.506, 0.895, 5.245], [0.924, 6.164, 6.92], [7.426, 4.479, 6.302], [9.435, 8.549, 8.618], [8.604, 2.52, 14.724], [2.137, 9.275, 12.267], [1.912, 10.171, 6.85], [0.801, 6.593, 8.489], [9.848, 1.529, 6.253], [0.842, 6.816, 12.46], [7.047, 4.478, 12.476], [3.828, 8.836, 5.684], [6.936, 0.112, 11.477], [4.62, 3.964, 6.358], [2.439, 3.762, 13.178], [4.352, 6.018, 10.731], [10.362, 7.495, 9.439], [3.237, 8.404, 8.203], [4.198, 2.022, 13.212], [6.044, 5.67, 12.853], [4.002, 7.022, 13.259], [2.952, 10.414, 11.457], [7.57, 10.186, 7.502], [8.452, 4.524, 13.244], [2.565, 8.672, 6.729], [0.406, 9.718, 15.175], [9.697, 3.078, 6.659], [7.953, 1.175, 10.765], [5.942, 8.024, 11.804], [5.061, 6.674, 12.053], [2.15, 1.126, 6.128], [9.974, 0.565, 7.566], [9.91, 5.659, 6.536], [6.497, 2.114, 6.889], [3.323, 4.855, 10.108], [7.138, 0.727, 6.318], [9.959, 10.249, 13.974], [8.919, 4.444, 7.008], [8.658, 4.427, 8.626], [4.135, 9.626, 8.831], [7.36, 3.871, 9.461], [5.47, 9.299, 9.668], [0.484, 5.598, 11.389], [6.092, 4.233, 8.504], [4.468, 10.192, 11.995], [2.488, 2.455, 7.024], [8.942, 10.105, 8.384], [6.124, 3.7, 6.961], [1.508, 7.546, 6.246], [8.492, 1.073, 5.473], [7.236, 4.59, 10.884], [8.894, 0.224, 9.874], [9.818, 6.32, 10.463], [3.309, 4.565, 8.49], [6.03, 0.002, 5.373], [0.724, 1.404, 5.396], [3.714, 3.468, 10.899], [3.6, 2.775, 25.937], [5.35, 3.892, 26.218], [0.104, 5.302, 25.736], [5.344, 5.262, 27.687], [8.04, 2.648, 21.351], [5.61, 1.631, 21.6], [7.226, 5.559, 23.565], [7.103, 1.309, 27.327], [7.101, 0.052, 25.746], [4.22, 1.498, 23.043], [1.849, 0.012, 27.699], [7.062, 9.662, 19.53], [7.098, 8.026, 25.928], [3.529, 6.841, 23.369], [5.282, 9.283, 24.072], [4.249, 5.473, 21.457], [0.386, 0.461, 19.822], [3.64, 10.279, 23.647], [0.035, 5.555, 23.656], [3.596, 4.919, 23.429], [3.589, 5.302, 25.736], [7.98, 2.292, 19.179], [8.854, 3.89, 26.221], [8.847, 5.265, 27.688], [0.366, 9.83, 21.387], [8.841, 0.432, 19.572], [8.856, 0.013, 27.698], [5.351, 0.013, 27.701], [5.348, 9.143, 26.228], [4.572, 7.421, 21.801], [3.598, 0.051, 25.744], [9.995, 3.184, 18.946], [0.103, 2.775, 25.939], [3.594, 6.554, 27.322], [1.851, 3.893, 26.224], [0.162, 9.093, 23.159], [0.102, 0.053, 25.74], [0.097, 8.027, 25.932], [5.354, 2.455, 27.747], [1.843, 7.706, 27.751], [8.13, 7.771, 15.861], [5.628, 3.555, 21.246], [6.436, 1.168, 19.703], [3.602, 1.306, 27.327], [2.677, 3.604, 21.705], [6.945, 0.567, 22.563], [8.834, 3.886, 23.882], [1.853, 2.455, 27.755], [5.349, 7.703, 27.749], [10.315, 7.24, 20.376], [7.958, 7.958, 18.914], [7.096, 6.556, 27.317], [1.82, 9.562, 24.115], [7.093, 5.301, 25.732], [2.652, 6.542, 18.397], [8.849, 9.143, 26.224], [0.103, 1.304, 27.328], [1.827, 2.095, 19.537], [0.679, 7.224, 22.98], [7.096, 9.218, 23.089], [7.105, 2.776, 25.934], [8.844, 7.705, 27.748], [8.824, 6.447, 24.166], [0.732, 6.186, 17.521], [1.847, 9.143, 26.225], [3.596, 8.026, 25.937], [3.83, 3.354, 15.392], [8.997, 5.594, 18.94], [1.847, 5.263, 27.698], [8.852, 2.456, 27.754], [8.845, 9.165, 24.032], [0.097, 6.557, 27.321], [8.62, 7.043, 20.392], [0.061, 4.211, 21.977], [2.662, 0.535, 16.563], [3.375, 9.21, 21.862], [0.178, 2.004, 21.244], [0.022, 4.123, 11.921], [5.866, 1.061, 15.117], [9.369, 2.681, 22.527], [2.02, 8.301, 17.493], [0.206, 0.025, 17.769], [3.959, 7.5, 15.08], [5.563, 8.462, 15.115], [3.806, 9.711, 19.995], [1.436, 3.885, 16.695], [6.366, 3.098, 13.016], [6.15, 6.494, 20.156], [5.376, 2.591, 14.537], [7.901, 2.177, 17.223], [5.436, 4.879, 19.947], [10.422, 1.246, 13.53], [9.079, 4.407, 16.518], [2.148, 4.149, 15.08], [4.045, 0.905, 20.49], [8.162, 8.603, 21.358], [1.391, 4.93, 19.451], [6.292, 7.186, 22.936], [7.191, 9.879, 17.253], [8.395, 10.169, 14.525], [7.254, 9.199, 15.654], [5.706, 9.172, 21.047], [6.502, 3.742, 15.586], [1.459, 9.83, 16.716], [8.715, 2.08, 11.881], [0.379, 3.766, 14.432], [5.038, 9.541, 18.694], [4.061, 5.016, 18.776], [1.759, 4.377, 24.105], [2.187, 9.995, 19.311], [9.677, 3.018, 13.253], [2.464, 5.871, 15.012], [6.745, 4.011, 19.017], [3.45, 7.612, 19.87], [5.457, 4.38, 24.016], [9.6, 1.23, 23.402], [1.364, 3.455, 20.584], [10.193, 4.782, 17.956], [4.005, 6.788, 16.735], [8.213, 5.731, 21.648]]}, "structure_after_r2SCAN": {"cell_angstrom": [10.5, 10.5, 33.0], "elements": "O Si O O O Si Si Si Si O O Si O O O O Si O O O O O O Si O Si O O O O O Si O O O O Si O O Si O O Si O Si Si O O O Si Si Si Si O Si Si O Si O O O Si Si O O O O O O O O O O Hf O O O Hf Hf Hf O O O Hf O O O O Hf Hf Hf Hf O Hf Hf O O O O O Hf Hf O O O Hf Hf Hf O O O O O O O Hf O O O O O O O Hf O O Hf Hf Hf O O Hf O O O O Hf O O O O O O Hf W O O O O O O W O O W O W O O O W O W O O W O O O O O O W O O W O O O O O O W O O O O O W W O O", "tags": "100111011111110000011000110101110111101010111000010100011101000001110001222211122121211111112122112221212221222211121112211212122111221122112212111111111111111111111111111111111111111111111111", "positions_angstrom": [[2.65, 8.864, 14.983], [4.524, 10.298, 5.909], [1.972, 4.996, 6.454], [3.092, 10.355, 9.838], [1.904, 5.347, 10.565], [3.21, 2.731, 12.18], [3.104, 3.962, 7.025], [8.055, 3.496, 15.993], [5.785, 9.558, 11.234], [0.672, 8.501, 10.421], [10.09, 9.199, 12.803], [0.802, 8.437, 12.034], [2.375, 1.415, 11.746], [7.317, 2.291, 9.756], [4.598, 0.019, 7.547], [3.506, 0.895, 5.245], [0.924, 6.164, 6.92], [7.426, 4.479, 6.302], [9.435, 8.549, 8.618], [8.7, 2.669, 14.746], [2.13, 9.324, 12.25], [1.912, 10.171, 6.85], [0.801, 6.593, 8.489], [9.848, 1.529, 6.253], [0.866, 6.851, 12.462], [7.124, 4.544, 12.455], [3.828, 8.836, 5.684], [6.948, 0.157, 11.462], [4.62, 3.964, 6.358], [2.549, 3.808, 13.156], [4.411, 6.048, 10.73], [10.367, 7.502, 9.446], [3.237, 8.404, 8.203], [4.316, 2.061, 13.166], [6.095, 5.71, 12.857], [4.081, 7.176, 13.219], [2.983, 10.438, 11.455], [7.57, 10.186, 7.502], [8.55, 4.596, 13.182], [2.565, 8.672, 6.729], [0.226, 9.823, 15.273], [9.697, 3.078, 6.659], [7.986, 1.212, 10.774], [6.047, 8.042, 11.753], [5.125, 6.726, 12.052], [2.15, 1.126, 6.128], [9.974, 0.565, 7.566], [9.91, 5.659, 6.536], [6.497, 2.114, 6.889], [3.379, 4.888, 10.107], [7.138, 0.727, 6.318], [9.897, 10.305, 13.973], [8.919, 4.444, 7.008], [8.658, 4.427, 8.626], [4.135, 9.626, 8.831], [7.362, 3.89, 9.464], [5.478, 9.313, 9.652], [0.541, 5.628, 11.39], [6.092, 4.233, 8.504], [4.493, 10.168, 11.984], [2.488, 2.455, 7.024], [8.942, 10.105, 8.384], [6.124, 3.7, 6.961], [1.508, 7.546, 6.246], [8.492, 1.073, 5.473], [7.265, 4.659, 10.857], [8.9, 0.244, 9.865], [9.852, 6.318, 10.468], [3.309, 4.565, 8.49], [6.03, 0.002, 5.373], [0.724, 1.404, 5.396], [3.78, 3.493, 10.865], [3.424, 3.347, 25.872], [5.174, 4.464, 26.153], [-0.073, 5.874, 25.671], [5.168, 5.835, 27.622], [8.09, 3.151, 21.294], [5.484, 2.191, 21.582], [7.058, 6.058, 23.506], [6.927, 1.881, 27.263], [6.925, 0.624, 25.681], [4.048, 2.073, 22.966], [1.673, 0.584, 27.635], [6.997, 10.191, 19.514], [6.922, 8.598, 25.864], [3.294, 7.424, 23.284], [5.094, 9.815, 23.976], [4.302, 6.034, 21.47], [0.324, 1.032, 19.75], [3.469, 10.856, 23.595], [-0.144, 6.182, 23.589], [3.436, 5.505, 23.418], [3.412, 5.875, 25.672], [7.892, 2.809, 19.164], [8.678, 4.462, 26.156], [8.671, 5.837, 27.623], [0.323, 10.378, 21.267], [8.784, 0.96, 19.54], [8.68, 0.585, 27.633], [5.175, 0.585, 27.636], [5.172, 9.715, 26.163], [4.428, 8.0, 21.802], [3.421, 0.623, 25.679], [9.92, 3.683, 18.93], [-0.073, 3.348, 25.874], [3.418, 7.126, 27.257], [1.675, 4.465, 26.16], [-0.03, 9.805, 23.104], [-0.074, 0.625, 25.675], [-0.08, 8.599, 25.867], [5.178, 3.028, 27.682], [1.667, 8.278, 27.686], [7.934, 8.085, 15.938], [5.727, 4.121, 21.285], [6.369, 1.69, 19.708], [3.426, 1.878, 27.263], [2.638, 4.235, 21.632], [6.812, 1.115, 22.511], [8.696, 4.37, 23.81], [1.677, 3.027, 27.69], [5.172, 8.275, 27.685], [10.277, 7.796, 20.234], [7.898, 8.523, 18.861], [6.919, 7.128, 27.252], [1.661, 10.145, 24.035], [6.917, 5.874, 25.667], [2.57, 6.982, 18.423], [8.672, 9.716, 26.159], [-0.074, 1.876, 27.263], [1.804, 2.687, 19.483], [0.387, 7.893, 22.942], [6.928, 9.751, 23.047], [6.928, 3.349, 25.869], [8.668, 8.278, 27.684], [8.623, 6.951, 24.141], [0.773, 6.468, 17.254], [1.67, 9.716, 26.16], [3.42, 8.598, 25.873], [3.94, 3.413, 15.36], [8.95, 6.157, 18.78], [1.671, 5.836, 27.633], [8.676, 3.028, 27.69], [8.658, 9.707, 23.979], [-0.08, 7.13, 27.256], [8.58, 7.612, 20.334], [-0.013, 4.737, 21.923], [2.532, 0.825, 16.252], [3.261, 9.82, 21.769], [0.221, 2.531, 21.232], [0.108, 4.139, 11.904], [5.97, 1.147, 15.085], [9.36, 3.193, 22.505], [1.887, 8.69, 17.512], [0.11, 0.599, 17.686], [3.877, 7.7, 15.039], [5.423, 8.768, 15.105], [3.707, 10.252, 19.911], [1.568, 4.068, 16.673], [6.454, 3.144, 12.949], [6.215, 6.975, 20.037], [5.468, 2.675, 14.486], [7.885, 2.526, 17.224], [5.427, 5.403, 19.944], [10.445, 1.279, 13.526], [9.081, 4.715, 16.428], [2.266, 4.234, 15.075], [3.976, 1.444, 20.398], [8.106, 9.154, 21.313], [1.23, 5.495, 19.389], [6.177, 7.715, 22.874], [7.111, 10.314, 17.184], [8.309, 10.316, 14.403], [7.112, 9.53, 15.636], [5.626, 9.669, 21.011], [6.563, 3.921, 15.441], [1.319, 10.211, 16.73], [8.774, 2.111, 11.869], [0.499, 3.778, 14.41], [4.987, 10.058, 18.661], [3.976, 5.496, 18.853], [1.588, 4.976, 24.026], [2.135, 10.579, 19.104], [9.764, 3.063, 13.252], [2.628, 5.951, 14.932], [6.651, 4.486, 18.938], [3.378, 8.143, 19.833], [5.284, 4.931, 23.982], [9.611, 1.656, 23.257], [1.304, 4.011, 20.547], [10.129, 5.248, 17.89], [3.883, 7.142, 16.747], [8.238, 6.308, 21.608]]}, "notes_on_the_results": {"note": "This is one small cell. Its step scatters from cell to cell by 0.6 to 1.2 V, depending on the layer, so only the mean of many is a prediction. A state's shares are as the DFT code divides it among the atoms, and another division would give other shares. In 25 of the 108 cells in the mean, cutting 3 bonds or fewer would part the two films. The other 83 have a mean shift of −0.36 ± 0.10 V."}, "run_times": ["melt and quench of 2 cells with the learned potential PET-MAD, 64 runs (192 atoms): 2,823 to 6,207 s each on 4 vCPUs (AMD EPYC, Intel Xeon).", "r²SCAN relaxation, 128 runs (192 atoms): 179 to 1,510 s each on 16 vCPUs (AMD EPYC, Intel Xeon).", "HSE06 single point, 4 runs (192 atoms): 663 to 1,367 s each on 16 vCPUs (AMD EPYC, Intel Xeon)."]}